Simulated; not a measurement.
{"formula": "Ta4AuZnC2", "space_group": "P-6m2", "property": "optical response and colour of a metal", "method": {"name": "r²SCAN", "program": "dft", "known_error": "In our tests on 21 metals, its reflectance near 633 nm missed the measured one by 4 percentage points in the median, but by 19 to 28 in copper, TiN and AuAl₂, and in an earlier test by 38 in VN."}, "notes": ["The spectrum is that of independent particles, without local fields or spin–orbit coupling. The free electrons' damping isn't calculated, but taken as 0.1 eV. The transitions between bands are smeared by 0.1 eV, and their lifetimes, which would smooth peaks and dips, are left out.", "A reflectance is a flat surface's at normal incidence, and the colour is that of its mirror reflection in daylight. They and ε are means over polarisations. The film is free-standing and has that mean ε, and the sunlight is AM1.5G. The sphere is far smaller than the wavelength, and a value for a range is a mean over photon energy. The dip is the lowest clear local minimum from 390 to 750 nm, and its place is only rough.", "The lowest plasmon is taken as the first energy at which ε₁ rises through zero with an ε₂ under 2, or under 5 if that zero is sharp. The strongest peak of energy loss can lie far higher. Over 8 eV ε₁ often grazes zero, so the plasmon can be many eV wide, and another zero could have counted. Its energy hasn't been tested against measurement."], "structure": {"cell": {"a": 3.124, "c": 13.7}, "sites": [["Ta", "2g", 0, 0, 0.3406], ["Ta", "2h", "1/3", "2/3", 0.1644], ["Au", "1a", 0, 0, 0], ["Zn", "1d", "1/3", "2/3", 0.5], ["C", "2i", "2/3", "1/3", 0.2527]], "relaxed_in": "r²SCAN", "starting_structure": "a calculated one from the Open Quantum Materials Database"}, "values": {"unscreened_plasma_energy_of_free_electrons_eV": 3.75, "least_unscreened_plasma_energy_over_polarisations_eV": 3.54, "polarisation_of_plasmon_and_onset": "none, as they are those of the mean ε", "lowest_plasmon_eV": 19.34, "interband_onset_eV": null, "reflectance_percent": {"450 nm": 43, "550 nm": 50, "633 nm": 51, "650 nm": 51}, "permittivity_at_633_nm": {"ε1": 3.0, "ε2": 19}, "dip_in_reflectance": {"wavelength_nm": 420, "reflectance_percent": 43}, "interband_ε2": {"0.5 eV": 40, "0.75 eV": 40, "1 eV": 41, "1.25 eV": 37, "1.5 eV": 24, "2 eV": 19, "3 eV": 15, "5 eV": 7.9}, "colour_CIELAB": {"L*": 76, "a*": -1, "b*": 6, "C*": 6}, "sunlight_absorbed_by_an_opaque_piece_percent": 45, "daylight_through_a_10_nm_film_percent": 25, "width_of_hyperbolic_range_eV": 0.0, "absorption_of_a_small_sphere_in_water_um2_per_um3": {"400 to 700 nm": 13, "700 to 1350 nm": 5.0}, "mean_interband_ε2_from_800_to_2500_nm": 37}, "ground_state": {"method": "r²SCAN", "program": "dft", "energy_above_hull_meV_per_atom": 114, "magnetic_order": "none"}, "notes_on_the_results": {"notes": ["The free electrons' plasma energy is 3.75 eV (3.8 across c and 3.5 along c). The mean ε₁ first rises through zero at 0.60 eV, but with an ε₂ of 41 that is too damped to count as a plasmon. The lowest zero that is sharp, or has little loss, is the plasmon at 19.34 eV.", "Up to 8 eV, the mean ε₂ of the transitions between bands has local peaks of 45 at 0.9 eV, 20 at 3.2 eV and 11 at 7.6 eV. It is already over 1 at 0.3 eV, the lowest energy that is looked at, so no onset is given. A clear window, in which it stays under 1 just above the plasmon, is looked for only where the plasmon lies under 5 eV.", "Between 0.5 and 5 eV, a small sphere of it in water absorbs with its most prominent peak at 2.68 eV, where its cross-section for each volume is 17 μm² per μm³ and ε is 2.5 + 14i for the polarisation that absorbs most. By 5 eV that cross-section has risen further, to 46. The sphere's plasmon needs ε₁ near −3.5 and a small ε₂.", "From 5.65 eV to 6.75 eV, ε₁ is negative for one polarisation and positive for another, and that is the widest of several such stretches. But to count as hyperbolic it has to be larger in size than ε₂ in both, and no such range is 0.05 eV wide. Within that stretch it comes nearest at 5.92 eV, where ε is −1.6 + 8.6i across c and 4.9 + 8.4i along c."]}, "run_times": {"this_property": ["r²SCAN single point with independent-particle optics (8 atoms, 784 k-points, 105 bands, k·p interpolation between the k-points): 56 s on 4 vCPUs (AMD EPYC)."]}}